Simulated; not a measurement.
{"formula": "Y2GaAlC", "space_group": "P4/mmm", "property": "Bader charges", "method": {"name": "r²SCAN, with Bader's analysis of the density", "program": "our DFT code", "known_error": "In our tests on over 100 crystals, our DFT code's and VASP's mean charges of an element differed by 0.01 e in the median, and by about 0.3 e at most, in perchlorates, where our DFT code's match a calculation with all the electrons."}, "notes": ["A Bader charge is not an oxidation state: in a salt it's usually smaller, and in an alloy it also counts how the atoms share the space.", "Our own script averages the atoms' charges, and gives any maximum of the density on a bond between two like atoms of a non-metal or metalloid to those atoms.", "Electrons between the atoms, as in an electride, count as an atom's unless the density has a maximum there."], "structure": {"cell": {"a": 4.977, "c": 3.891}, "sites": [["Y", "2e", 0, 0.5, 0.5], ["Ga", "1a", 0, 0, 0], ["Al", "1c", 0.5, 0.5, 0], ["C", "1d", 0.5, 0.5, 0.5]], "relaxed_in": "r²SCAN", "starting_structure": "a calculated one from the Alexandria database"}, "values": {"mean_charges_e": {"Y": 1.62, "Ga": -1.74, "Al": 1.4, "C": -2.89}, "mean_basin_volumes_Å3": {"Y": 16.1, "Ga": 32.2, "Al": 12.0, "C": 20.2}}, "ground_state": {"method": "r²SCAN", "program": "our DFT code", "energy_above_hull_meV_per_atom": 75, "magnetic_order": "none"}, "run_times": {"this_property": ["Our DFT code, r²SCAN single point with Bader charges (5 atoms, 882 k-points): 11 s on 4 vCPUs (AMD EPYC)."]}}